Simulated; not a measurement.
{"series": "2 F at the O vacancy of bixbyite In₂O₃ in a stack of amorphous Al₂O₃ on bixbyite In₂O₃(001), by its depth at interface 1, bixbyite In₂O₃(001) under amorphous Al₂O₃", "what_changes": "its depth, and with it the local bonds and strain, which differ from site to site", "about": "These values are gathered from the members' own records, and the series may have further members that aren't given here. A pair of members is compared in the methods that have both. The methods disagree on it if two put it in opposite orders, each by more than any stated margin, and it's otherwise too close to tell if one is within that margin. Signs are counted likewise. A percentage is null where the mean size is within the margin. Agreement between methods doesn't show that they're right.", "quantities": [{"quantity": "the binding energy against the free atoms or radicals, in eV, with the Fermi level at mid-gap in bixbyite In₂O₃", "methods_and_checks": ["Plane-wave PAW DFT, with waves that fade out about a cutoff of 510 eV and end at 561, the one k-point (¼, ¼, ¼) and 0.01 eV of Gaussian smearing. The meta-GGA r²SCAN and the screened hybrid HSE06 each relaxed all the atoms, at a fixed lattice. The learned potential PET-MAD proposed the forms. Each defect is in its lowest held charge, and a group such as OH is whole unless a note says otherwise. A layer's band edges are calculated apart, in the same functional on a k-mesh, and lined up by the potential at its inner atoms. They are the bulk material's, and lack a thin layer's confinement, though a monolayer's are those of the lone sheet. A crystal's have r²SCAN's shift from spin–orbit coupling, which nothing else has, and a glass's lie in the tails of its bands. Against 10 measured activation energies of H₂'s reaction with dangling bonds and of the H's loss, with zero-point terms, HSE06 was 0.35 eV off on average (16% of their size). That missed our marks, but beat predicting no change between like cases. The others' mean misses were: HISS 0.36 eV (17%), r²SCAN 0.39 eV (18%). At the Si and Ge of a channel, its barriers counted from H₂ in the gas were on average 0.33 eV too low (21%), and its energies to free an H atom 0.48 eV too high (18%). Some of the measured barriers count from H₂ dissolved in the oxide, which could move that first error by 0.1 eV (6%) either way. Those are all in Si, SiGe, SiC or SiO₂, and no other material's, passivant's or step's energy was checked. r²SCAN's anharmonic X–H stretches were on average 2.6% from 12 measured ones, some of them on free surfaces. That failed our check, as it did no better between like cases than predicting no change. Against 10 measured levels of dangling bonds at Si and SiC under SiO₂, HSE06 was 0.58 eV off on average (28% of the gap). That failed our check, as it did no better between like cases than predicting no change. On Si its +1/0 levels were on average 0.31 eV too low (28%), and its 0/−1 levels 0.13 eV too high (12%). On SiC those of a C adatom over a second-layer C, which may not be the measured centre, were 2.01 eV too high (62%). Against 46 measured levels of main-group defects in bulk crystals, placed in the middle of such stacks' channels, HSE06 gave a value for 43, and was 0.13 eV off on average (7% of the gap). That missed our marks, but beat predicting no change between like cases. Against 24 measured levels of transition metals placed likewise, HSE06 was 0.18 eV off on average (13% of the gap). That passed our check. Against 9 measured levels in insulators, which are less surely assigned, HSE06 gave a value for 7, and was 0.54 eV off on average (8% of the insulator's calculated gap), mostly too low. That missed our marks, but beat predicting no change between like cases. Against 36 measured valence offsets at insulators, HSE06 was 0.73 eV off on average (36% of their size), mostly too low. That missed our marks, but beat predicting no change between like cases. HSE06's isotropic hyperfine couplings were a median of 22% from 9 measured ones. That missed our marks, but beat predicting no change between like cases. On amorphous Al₂O₃ on bixbyite In₂O₃(001): The disorder of so small a cell leaves a built-in field of about 0.5 V/nm in the film, in HSE06, which shifts its levels with depth."], "members": [{"member": "at a depth of 0.0 Å (O172, which was bonded to two In and one Al)", "note": "At mid-gap HSE06 has the charge +2 when bare, and 0 with the passivant.", "HSE06": 8.12, "HISS": 8.25, "r²SCAN": 9.45}, {"member": "at a depth of 2.4 Å (O100, which was bonded to four In)", "note": "At mid-gap HSE06 has the charge +2 when bare, and 0 with the passivant. With the passivant: In charge 0 the atoms ended in different forms in HSE06 and r²SCAN, so part of their difference is one of structure.", "HSE06": 6.19, "HISS": 6.29, "r²SCAN": 7.51}, {"member": "at a depth of 4.7 Å (O83, which was bonded to four In)", "note": "At mid-gap HSE06 has the charge +2 when bare, and 0 with the passivant.", "HSE06": 6.46, "HISS": 6.71, "r²SCAN": 7.8}, {"member": "at a depth of 7.3 Å (O53, which was bonded to four In)", "note": "At mid-gap HSE06 has the charge +2 when bare, and 0 with the passivant.", "HSE06": 6.31, "HISS": 6.58, "r²SCAN": 7.63}], "agreement": {"margin": 0.05, "all methods": {"on_each_member's_sign": {"agree": 4, "disagree": 0}, "on_each_pair's_order": {"agree": 6, "disagree": 0}}, "HISS against HSE06": {"on_each_member's_sign": {"agree": 4, "disagree": 0}, "on_each_pair's_order": {"agree": 6, "disagree": 0}, "mean_difference": 0.188, "mean_absolute_difference_as_percent_of_the_mean_size": 2.8, "mean_absolute_difference_in_changes_between_members_as_percent_of_their_mean_size": 10.6}, "r²SCAN against HSE06": {"on_each_member's_sign": {"agree": 4, "disagree": 0}, "on_each_pair's_order": {"agree": 6, "disagree": 0}, "mean_difference": 1.33, "mean_absolute_difference_as_percent_of_the_mean_size": 19.6, "mean_absolute_difference_in_changes_between_members_as_percent_of_their_mean_size": 1.2}}}, {"quantity": "the energy that passivation takes up, in eV, with atoms exchanged with their elements and the Fermi level at mid-gap in bixbyite In₂O₃", "methods_and_checks": ["Plane-wave PAW DFT, with waves that fade out about a cutoff of 510 eV and end at 561, the one k-point (¼, ¼, ¼) and 0.01 eV of Gaussian smearing. The meta-GGA r²SCAN and the screened hybrid HSE06 each relaxed all the atoms, at a fixed lattice. The learned potential PET-MAD proposed the forms. Each defect is in its lowest held charge, and a group such as OH is whole unless a note says otherwise. A layer's band edges are calculated apart, in the same functional on a k-mesh, and lined up by the potential at its inner atoms. They are the bulk material's, and lack a thin layer's confinement, though a monolayer's are those of the lone sheet. A crystal's have r²SCAN's shift from spin–orbit coupling, which nothing else has, and a glass's lie in the tails of its bands. Against 10 measured activation energies of H₂'s reaction with dangling bonds and of the H's loss, with zero-point terms, HSE06 was 0.35 eV off on average (16% of their size). That missed our marks, but beat predicting no change between like cases. The others' mean misses were: HISS 0.36 eV (17%), r²SCAN 0.39 eV (18%). At the Si and Ge of a channel, its barriers counted from H₂ in the gas were on average 0.33 eV too low (21%), and its energies to free an H atom 0.48 eV too high (18%). Some of the measured barriers count from H₂ dissolved in the oxide, which could move that first error by 0.1 eV (6%) either way. Those are all in Si, SiGe, SiC or SiO₂, and no other material's, passivant's or step's energy was checked. r²SCAN's anharmonic X–H stretches were on average 2.6% from 12 measured ones, some of them on free surfaces. That failed our check, as it did no better between like cases than predicting no change. Against 10 measured levels of dangling bonds at Si and SiC under SiO₂, HSE06 was 0.58 eV off on average (28% of the gap). That failed our check, as it did no better between like cases than predicting no change. On Si its +1/0 levels were on average 0.31 eV too low (28%), and its 0/−1 levels 0.13 eV too high (12%). On SiC those of a C adatom over a second-layer C, which may not be the measured centre, were 2.01 eV too high (62%). Against 46 measured levels of main-group defects in bulk crystals, placed in the middle of such stacks' channels, HSE06 gave a value for 43, and was 0.13 eV off on average (7% of the gap). That missed our marks, but beat predicting no change between like cases. Against 24 measured levels of transition metals placed likewise, HSE06 was 0.18 eV off on average (13% of the gap). That passed our check. Against 9 measured levels in insulators, which are less surely assigned, HSE06 gave a value for 7, and was 0.54 eV off on average (8% of the insulator's calculated gap), mostly too low. That missed our marks, but beat predicting no change between like cases. Against 36 measured valence offsets at insulators, HSE06 was 0.73 eV off on average (36% of their size), mostly too low. That missed our marks, but beat predicting no change between like cases. HSE06's isotropic hyperfine couplings were a median of 22% from 9 measured ones. That missed our marks, but beat predicting no change between like cases. On amorphous Al₂O₃ on bixbyite In₂O₃(001): The disorder of so small a cell leaves a built-in field of about 0.5 V/nm in the film, in HSE06, which shifts its levels with depth."], "members": [{"member": "at a depth of 0.0 Å (O172, which was bonded to two In and one Al)", "note": "At mid-gap HSE06 has the charge +2 when bare, and 0 with the passivant.", "HSE06": -6.57, "HISS": -6.96, "r²SCAN": -7.74}, {"member": "at a depth of 2.4 Å (O100, which was bonded to four In)", "note": "At mid-gap HSE06 has the charge +2 when bare, and 0 with the passivant. With the passivant: In charge 0 the atoms ended in different forms in HSE06 and r²SCAN, so part of their difference is one of structure.", "HSE06": -4.63, "HISS": -4.99, "r²SCAN": -5.8}, {"member": "at a depth of 4.7 Å (O83, which was bonded to four In)", "note": "At mid-gap HSE06 has the charge +2 when bare, and 0 with the passivant.", "HSE06": -4.91, "HISS": -5.41, "r²SCAN": -6.09}, {"member": "at a depth of 7.3 Å (O53, which was bonded to four In)", "note": "At mid-gap HSE06 has the charge +2 when bare, and 0 with the passivant.", "HSE06": -4.75, "HISS": -5.28, "r²SCAN": -5.91}], "agreement": {"margin": 0.05, "all methods": {"on_each_member's_sign": {"agree": 4, "disagree": 0}, "on_each_pair's_order": {"agree": 6, "disagree": 0}}, "HISS against HSE06": {"on_each_member's_sign": {"agree": 4, "disagree": 0}, "on_each_pair's_order": {"agree": 6, "disagree": 0}, "mean_difference": -0.445, "mean_absolute_difference_as_percent_of_the_mean_size": 8.5, "mean_absolute_difference_in_changes_between_members_as_percent_of_their_mean_size": 10.4}, "r²SCAN against HSE06": {"on_each_member's_sign": {"agree": 4, "disagree": 0}, "on_each_pair's_order": {"agree": 6, "disagree": 0}, "mean_difference": -1.17, "mean_absolute_difference_as_percent_of_the_mean_size": 22.4, "mean_absolute_difference_in_changes_between_members_as_percent_of_their_mean_size": 1.0}}}]}